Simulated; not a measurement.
{"formula": "Ta2MoO6", "space_group": "C2/m", "property": "surface energy and band edges", "of": {"face": "(1 0 0)", "termination": "Mo, with O at 1.02 Å beneath it as cut"}, "method": {"name": "r²SCAN on a slab, with HSE06 for the band edges that are marked so", "program": "dft", "known_error": "Magnets with a gap are untested, and on ten faces of other crystals ionisation energies were on average 0.8 eV too low in r²SCAN and 0.4 eV off in HSE06, and up to 1.7 and 1.1 too low."}, "notes": ["The slab was started in the crystal's magnetic order, and no other was tried at the face.", "The band edges are the crystal's own, and leave out the face's states in the gap.", "The moments are sizes, for each element's outermost atoms, however deep those lie. Each is within a sphere whose radius is about 0.4 of its atom's shortest bond, so a change in that bond at the face changes the value by that alone.", "The cut parts a slightly buckled plane of atoms, and a face that ends in the whole plane can have very different values.", "The cut breaks 12.9 Mo–O (2.05 to 2.17 Å) bonds per nm², for the two new faces together.", "The slab's atoms weren't shaken in DFT, so any distortion that orders the orbitals at the face may have been missed. In our tests with a U on six faces whose ions have a choice of orbitals, shaking lowered two surface energies, by 12 and 23%.", "The slab is bare and stoichiometric. A learned potential (PET-OMat) chose its cut and starting positions, from which r²SCAN relaxed it, with its middle held. A reconstruction may have been missed.", "The values leave out spin–orbit coupling.", "The remaining notes are on the crystal's structure and ground state.", "r²SCAN can choose the wrong magnetic order, or give one to a crystal that really has none."], "caution": "Some of these results are doubtful; see the notes after them.", "structure": {"cell": {"a": 10.368, "b": 8.918, "c": 5.198, "beta": 118.56}, "sites": [["Ta", "4g", 0, 0.1481, 0], ["Ta", "4h", 0, 0.33, 0.5], ["Mo", "4i", 0.2587, 0, 0.7595], ["O", "4i", 0.1298, 0, 0.3124], ["O", "4i", 0.3835, 0, 0.2398], ["O", "8j", 0.1155, 0.3266, 0.2903], ["O", "8j", 0.1197, 0.1724, 0.792]], "relaxed_in": "r²SCAN", "starting_structure": "a calculated one from the Alexandria database", "slab": {"atoms": 180, "thickness_A": 22.8, "surface_cell": {"a": 8.92, "b": 10.4, "gamma": 90.0}}}, "values": {"surface_energy_J_per_m2": 1.1, "ionisation_energy_eV": 4.11, "electron_affinity_eV": 3.64, "ionisation_energy_hse06_eV": 4.66, "electron_affinity_hse06_eV": 3.48, "gap_at_face_eV": 0.34, "filled_surface_states_above_valence_top_eV": 0.13, "tensile_surface_stress_averaged_over_directions_N_per_m": -3.6, "outer_atoms_move_out_from_slab_middle_A": {"Mo": -0.1}, "moment_within_spheres_of_topmost_atoms_μB": {"Mo": 2.4}, "their_moment_within_spheres_in_the_crystal_μB": {"Mo": 1.6}}, "ground_state": {"method": "r²SCAN", "program": "dft", "energy_above_hull_meV_per_atom": 180, "magnetic_order": "antiferromagnetic"}, "notes_on_the_results": {"notes": ["In r²SCAN+U (U = 2.7 eV on Mo) the crystal has a gap of 0.25 eV. Here it's relaxed and cut without the U, which our slabs keep only for closed shells, or for magnets with a clear gap. The slab's d or f electrons may still have settled in other orbitals than the crystal's, which isn't checked directly.", "Another cut of this face gives 1.1 J/m².", "The remaining notes are on the crystal's structure and ground state.", "The crystal's relaxation began in space group P-31m with 9 atoms in the primitive cell, and didn't keep that symmetry.", "Another structure of this formula, one built by analogy with a form of CrTa₂O₆, in space group P4_2/mnm, lies 93 meV per atom below the crystal.", "The pattern of the opposed spins is in doubt, since the order that was lowest in rougher runs seems to lack a change of structure by which the ground state gained.", "Without a U, the gap in r²SCAN of a compound with moments on an open d shell can be several times too narrow."]}, "run_times": {"this_property": ["The learned potential PET-OMat, first guess at the structure, which DFT may not use (36 atoms): 13 s on 4 vCPUs (AMD EPYC).", "The learned potential PET-OMat, screening and relaxations of candidate slabs, 5 runs: from 9 s (at most 96 atoms) to 16 min (at most 200 atoms, 11 faces) on 16 vCPUs (AMD EPYC), summing to 30 min.", "r²SCAN relaxation in a fixed cell, 12 runs (spin-polarised, cell with vacuum): from 2.5 min (108 atoms, 9 k-points, 9 steps) to 30 min (216 atoms, 6 k-points, 23 steps) on 16 vCPUs (AMD EPYC), summing to 95 min.", "r²SCAN single point, 19 runs (spin-polarised): from 27 s (36 atoms, 72 k-points) to 16 min (216 atoms, 6 k-points, cell with vacuum) on 16 vCPUs, summing to 53 min.", "r²SCAN single point with band energies, 8 runs (spin-polarised): from 11 s (36 atoms, 18 k-points, bands at 1 k-point) to 13 min (216 atoms, 6 k-points, bands at 14 k-points, cell with vacuum) on 16 vCPUs, summing to 51 min.", "HSE06 single point with band energies (36 atoms, 18 k-points, bands at 3 k-points, spin-polarised): 81 s on 16 vCPUs (AMD EPYC).", "HSE06 single point, 4 runs (spin-polarised, cell with vacuum): from 5.9 min (72 atoms, 6 k-points) to 12 min (108 atoms, 4 k-points) on 16 vCPUs (AMD EPYC), summing to 36 min.", "Together these used 71 vCPU-hours.", "These runs were for 6 cuts of its faces together."]}}